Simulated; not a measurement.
{"formula": "Na2NpVO6", "space_group": "C2/m", "property": "effective masses", "method": {"name": "r²SCAN without spin–orbit coupling or phonons, as the bare bands' conductivity masses, averaged over each edge's carriers at 300 K", "program": "The DFT code and BoltzTraP2 26.3.1"}, "notes": ["A carrier's mass is the harmonic mean over directions.", "The distance to the next band is the least at one k-point, among the states within 0.1 eV of the edge.", "The masses are averaged over magnetic domains.", "The moments are held in their order, which a real crystal may have lost at 300 K. Another order, even of nearly the same energy, can halve or double a heavy mass.", "Values are capped at 50 mₑ. A heavier mass is only rough, and the interpolation's noise can make it far too light.", "In reality an actinide's 5f bands are much changed by spin–orbit coupling and by correlation, which are left out, so the figures for any edge that is made of them are only a rough guide.", "The remaining notes are on the crystal's structure and ground state.", "A partly filled 5f shell has several states in r²SCAN, and a calculation can end in one that is up to 0.1 eV per atom above the lowest, with another gap and another ranking of the magnetic orders.", "The ground state's moments on neptunium are the spins alone, without the orbital moments that spin–orbit coupling brings. The real moments on neptunium, and their order, may be quite different, or they may vanish.", "r²SCAN puts the filled 5f levels of neptunium too high and the empty ones too low, so the real gap may be much wider than r²SCAN's, as it was by 1.5 to 2 eV in our tests of three dioxides.", "r²SCAN can choose the wrong magnetic order, or give one to a crystal that really has none."], "caution": "Some of these results are doubtful; see the notes after them.", "structure": {"cell": {"a": 9.469, "b": 5.6, "c": 5.52, "beta": 124.77}, "sites": [["Na", "4i", 0.2524, 0, 0.7656], ["Np", "2a", 0, 0, 0], ["V", "2d", 0, 0.5, 0.5], ["O", "4i", 0.2731, 0, 0.3585], ["O", "8j", 0.046, 0.2513, 0.7948]], "relaxed_in": "r²SCAN", "starting_structure": "a calculated one from the Alexandria database"}, "values": {"electron_mass_mₑ": 2.1, "electron_masses_by_direction_mₑ": {"at 8° from the normal to the bc plane": 1.0, "along b": 4.0, "at 8° from c": 4.2}, "electron_density_of_states_mass_mₑ": 3.0, "effective_density_of_conduction_states_at_300_K_per_cm3": 1.3e+20, "distance_to_the_next_conduction_band_of_its_spin_eV": 0.08, "hole_mass_mₑ": 8.8, "hole_masses_by_direction_mₑ": {"along b": 5.8, "along c": 6.0, "normal to the bc plane": "over 50"}, "hole_density_of_states_mass_mₑ": 14, "effective_density_of_valence_states_at_300_K_per_cm3": 1.2e+21, "distance_to_the_next_valence_band_of_its_spin_eV": 0.81}, "ground_state": {"method": "r²SCAN", "program": "dft", "energy_above_hull_meV_per_atom": 114, "magnetic_order": "antiferromagnetic", "kind_of_order_is_decided_in_this_method": false}, "notes_on_the_results": {"notes": ["Holes: 5.84 mₑ along b, 5.99 along c and 260 normal to the bc plane, with a harmonic mean of 8.77. Their density-of-states mass, with all bands and valleys, is 13.5 mₑ. At the edge's own wavevector, the next band of its spin lies 0.91 eV lower. Among the states within 0.1 eV of the edge, that vertical distance falls to about 0.81 eV.", "The gap of these bands, 0.68 eV, is well under HSE06's, 2.62, so their edges may be other states than the real ones, or have other shapes.", "The magnetic cell is twice as large as the crystal's primitive cell. That folds the bands, so the next band can be the same one, brought from another wavevector.", "The remaining notes are on the crystal's structure and ground state.", "The magnetic order is undecided, since the lowest states are too close to rank with confidence.", "The gap depends on the order: in r²SCAN and on the same k-points, another state, with a net moment of 2.0 μB per formula unit, has a gap that is 0.55 eV narrower."], "on_the_method": {"known_error": "We have no test on magnets or on bands as narrow as its holes', whose masses depend strongly on the functional, and whose real carriers often hop as small polarons."}}, "run_times": {"this_property": ["r²SCAN single point with band energies, 6 runs (20 atoms, 192 k-points, spin-polarised): from 88 s (bands at 1 k-point) to 3.3 min (bands at 300 k-points) on 16 vCPUs (Intel Xeon), summing to 14 min.", "BoltzTraP2, band interpolation and Boltzmann transport (20 atoms, 10 bands, 636 irreducible k-points): 10 s on 4 vCPUs (AMD EPYC).", "Together these used 3.8 vCPU-hours."]}}